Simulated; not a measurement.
{"formula": "C13H12Cl2FeN3O3", "space_group": "P-1", "property": "effective masses", "method": {"name": "r²SCAN+rVV10 without spin–orbit coupling or phonons, as the bare bands' conductivity masses, averaged over each edge's carriers at 300 K", "program": "The DFT code and BoltzTraP2 26.3.1"}, "notes": ["A carrier's mass is the harmonic mean over directions.", "The distance to the next band is the least at one k-point, among the states within 0.1 eV of the edge.", "The moments are held in their order, which a real crystal may have lost at 300 K. Another order, even of nearly the same energy, can halve or double a heavy mass.", "Values are capped at 50 mₑ. A heavier mass is only rough, and the interpolation's noise can make it far too light.", "Coordinates of k are in the reciprocal axes of the conventional cell.", "The remaining notes are on the crystal's structure and ground state.", "Without a U, the gap in r²SCAN+rVV10 of a compound with moments on an open d shell can be several times too narrow.", "r²SCAN+rVV10 can choose the wrong magnetic order, or give one to a crystal that really has none."], "caution": "Some of these results are doubtful; see the notes after them.", "values": {"electron_mass_mₑ": 43, "electron_masses_by_direction_mₑ": {"at 2° from a": 15, "at 14° from the normal to the ac plane": "over 50", "normal to the ab plane": "over 50"}, "electron_density_of_states_mass_mₑ": 14, "effective_density_of_conduction_states_at_300_K_per_cm3": 1.3e+21, "conduction_bottom_at": "zone-boundary point k = (0.5, −0.5, 0.5)", "distance_to_the_next_conduction_band_of_its_spin_eV": 0.16, "hole_mass_mₑ": "over 50", "hole_masses_by_direction_mₑ": {"at 6° from b": "over 50", "at 11° from [10−1]": "over 50", "at 23° from [111]": "over 50"}, "hole_density_of_states_mass_mₑ": 21, "effective_density_of_valence_states_at_300_K_per_cm3": 2.4e+21, "valence_top_at": "Γ", "distance_to_the_next_valence_band_of_its_spin_eV": 0.33}, "structure": {"cell": {"a": 8.276, "b": 8.377, "c": 11.613, "alpha": 101.52, "beta": 96.61, "gamma": 111.78}, "sites": [["N", "2i", 0.1258, 0.027, 0.3088], ["N", "2i", 0.2702, 0.8347, 0.3967], ["N", "2i", 0.2825, 0.6155, 0.207], ["H", "2i", 0.0017, 0.069, 0.1604], ["H", "2i", 0.0494, 0.6775, 0.7204], ["H", "2i", 0.0592, 0.4161, 0.5048], ["H", "2i", 0.2058, 0.2489, 0.5977], ["H", "2i", 0.2173, 0.5216, 0.0221], ["H", "2i", 0.3554, 0.304, 0.0182], ["H", "2i", 0.3758, 0.1186, 0.8213], ["H", "2i", 0.3432, 0.912, 0.8553], ["H", "2i", 0.5218, 0.0254, 0.3128], ["H", "2i", 0.4705, 0.8916, 0.0615], ["H", "2i", 0.5021, 0.2849, 0.2145], ["H", "2i", 0.4977, 0.4804, 0.404], ["Fe", "2i", 0.1692, 0.805, 0.2167], ["C", "2i", 0.0163, 0.2546, 0.3246], ["C", "2i", 0.0439, 0.1136, 0.2574], ["C", "2i", 0.0766, 0.3065, 0.4484], ["C", "2i", 0.1604, 0.2157, 0.5015], ["C", "2i", 0.1819, 0.076, 0.4285], ["C", "2i", 0.2664, 0.9699, 0.4814], ["C", "2i", 0.2824, 0.5097, 0.1045], ["C", "2i", 0.3469, 0.7234, 0.4237], ["C", "2i", 0.358, 0.6046, 0.3125], ["C", "2i", 0.3608, 0.389, 0.1034], ["C", "2i", 0.4429, 0.0385, 0.8504], ["C", "2i", 0.4397, 0.4882, 0.3181], ["C", "2i", 0.4419, 0.3791, 0.2116], ["O", "2i", 0.3233, 0.0125, 0.5906], ["O", "2i", 0.4019, 0.7146, 0.5238], ["O", "2i", 0.4488, 0.9928, 0.2317], ["Cl", "2i", 0.1094, 0.3995, 0.7882], ["Cl", "2i", 0.1231, 0.8299, 0.0272]], "relaxed_in": "r²SCAN+rVV10", "starting_structure": "a measured one from the Crystallography Open Database"}, "ground_state": {"method": "r²SCAN+rVV10", "program": "dft", "energy_above_hull_meV_per_atom": 240, "magnetic_order": "antiferromagnetic"}, "notes_on_the_results": {"notes": ["Electrons, whose edge lies at the zone-boundary point k = (0.5, −0.5, 0.5): 15.2 mₑ at 2° from a, 220 at 14° from the normal to the ac plane and 4300 normal to the ab plane, with a harmonic mean of 42.5. Their density-of-states mass, with all bands and valleys, is 13.6 mₑ. At the edge's own wavevector, the next band of its spin lies 0.20 eV higher. Among the states within 0.1 eV of the edge, that vertical distance falls to about 0.16 eV.", "The valence band comes within 0.02 eV of its top at the zone-boundary point k = (0.5, −0.5, 0.5) too.", "Holes, whose edge lies at Γ: 1100 mₑ at 6° from b, 1900 at 11° from [10−1] and 2700 at 23° from [111], with a harmonic mean of 1700. Their band comes within 0.02 eV of that edge at the zone-boundary point k = (0.5, −0.5, 0.5), where the gap counts as direct. Their density-of-states mass, with all bands and valleys, is 20.7 mₑ. At the edge's own wavevector, the next band of its spin lies 0.40 eV lower. Among the states within 0.1 eV of the edge, that vertical distance falls to about 0.33 eV.", "HSE06 puts the conduction bottom at zone-boundary point k = (0.5, 0, 0), so the electrons' masses may differ from these.", "The gap of these bands, 1.57 eV, is well under HSE06's, 3.31, but HSE06 can overstate the gaps of such compounds, so either may be the nearer."], "on_the_method": {"known_error": "We have no test on magnets or on crystals of molecules or on bands as narrow as its electrons' and holes', whose masses depend strongly on the functional, and whose real carriers often hop as small polarons."}}, "run_times": {"this_property": ["r²SCAN+rVV10 single point with band energies, 4 runs (68 atoms, 60 k-points, spin-polarised): from 2.8 min (bands at 38 k-points) to 10 min (bands at 320 k-points) on 16 vCPUs, summing to 24 min.", "BoltzTraP2, band interpolation and Boltzmann transport (68 atoms, 14 bands, 38 irreducible k-points): 4 s on 4 vCPUs (AMD EPYC).", "Together these used 6.4 vCPU-hours."]}}